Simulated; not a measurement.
{"formula": "AgAl3As2Te2", "space_group": "P-4m2", "property": "surface energy and band edges", "of": {"face": "(0 0 1)", "termination": "half a plane of Ag, with Te at 1.83 Å beneath it as cut"}, "method": {"name": "r²SCAN+rVV10 on a slab, with HSE06 for the band edges that are marked so", "program": "dft", "known_error": "In our tests on ten faces, ionisation energies were on average 0.4 eV off in HSE06 and 0.8 in r²SCAN, and up to 1.1 and 1.7 too low (MgO), and seven faces' affinities 0.3 and 0.4 eV off on average, and up to 0.9 and 1.2; the surface energy is untested."}, "notes": ["The cut leaves half of one plane on each side, and a face that ends in a whole plane can have very different values.", "The cut breaks 11.8 Ag–Te (2.76 Å) bonds per nm², for the two new faces together.", "The slab is bare and stoichiometric. A learned potential (PET-OMat) chose its cut and starting positions, from which r²SCAN+rVV10 relaxed it, with its middle held. A reconstruction may have been missed.", "The values leave out spin–orbit coupling.", "The remaining notes are on the crystal's structure and ground state.", "r²SCAN+rVV10 puts Cu's and Ag's filled d levels too high, so such a compound's gap is typically 0.6 to 1.1 eV too narrow, and can close."], "caution": "Some of these results are doubtful; see the notes after them.", "values": {"surface_energy_J_per_m2": 0.49, "ionisation_energy_eV": 4.46, "electron_affinity_eV": 3.34, "ionisation_energy_hse06_eV": 4.68, "electron_affinity_hse06_eV": 3.14, "gap_at_face_eV": 1.12, "tensile_surface_stress_averaged_over_directions_N_per_m": -0.8, "outer_atoms_move_out_from_slab_middle_A": {"Ag": -1.14}}, "structure": {"cell": {"a": 4.123, "c": 12.369}, "sites": [["Ag", "1a", 0, 0, 0], ["Al", "1d", 0, 0, 0.5], ["Al", "2f", 0.5, 0.5, 0.2775], ["As", "2g", 0, 0.5, 0.3886], ["Te", "2g", 0, 0.5, 0.8522]], "relaxed_in": "r²SCAN+rVV10", "starting_structure": "a calculated one, made by putting other elements into a structure from the Materials Project or the Crystallography Open Database and relaxing it with the learned potential PET-OMat", "slab": {"atoms": 32, "thickness_A": 24.7, "surface_cell": {"a": 5.83, "b": 5.83, "gamma": 90.0}}}, "ground_state": {"method": "r²SCAN+rVV10", "program": "dft", "energy_above_hull_meV_per_atom": 32, "magnetic_order": "none"}, "notes_on_the_results": {"notes": ["Relaxing moves Ag atoms by up to 1.1 Å, so the values are of a face that has rearranged, and may no longer end as it was cut."]}, "run_times": {"this_property": ["The learned potential PET-OMat, first guess at the structure, which DFT may not use (8 atoms): 7 s on 4 vCPUs (Intel Xeon).", "The learned potential PET-OMat, screening and relaxations of candidate slabs, 2 runs (at most 128 atoms): 53 s (1 face) and 3.0 min (14 faces) on 16 vCPUs (Intel Xeon).", "r²SCAN+rVV10 relaxation in a fixed cell (16 atoms, 9 k-points, cell with vacuum, 6 steps): 32 s on 4 vCPUs (AMD EPYC).", "r²SCAN+rVV10 relaxation in a fixed cell, 3 runs (cell with vacuum): from 20 s (32 atoms, 9 k-points, 5 steps) to 2.2 min (64 atoms, 8 k-points, 6 steps) on 16 vCPUs (AMD EPYC), summing to 3.2 min.", "r²SCAN+rVV10 single point, 4 runs: from 9 s (16 atoms, 9 k-points, cell with vacuum) to 33 s (8 atoms, 160 k-points) on 4 vCPUs (AMD EPYC), summing to 84 s.", "r²SCAN+rVV10 single point, 4 runs (cell with vacuum): from 17 s (40 atoms, 3 k-points) to 71 s (64 atoms, 10 k-points) on 16 vCPUs (AMD EPYC), summing to 2.4 min.", "r²SCAN+rVV10 single point with band energies, 2 runs (cell with vacuum): 29 s (32 atoms, 16 k-points, bands at 17 k-points) and 2.6 min (64 atoms, 10 k-points, bands at 18 k-points) on 16 vCPUs (AMD EPYC).", "r²SCAN+rVV10 single point with band energies, 2 runs (8 atoms, bands at 1 k-point): 11 s (36 k-points) and 14 s (147 k-points) on 4 vCPUs (AMD EPYC).", "HSE06 single point with band energies (8 atoms, 147 k-points, bands at 3 k-points): 35 s on 16 vCPUs (AMD EPYC).", "HSE06 single point, 2 runs (cell with vacuum): 79 s (16 atoms, 9 k-points) and 29 min (40 atoms, 3 k-points) on 16 vCPUs (AMD EPYC).", "Together these used 12 vCPU-hours.", "These runs were for 2 cuts of its faces together."]}}